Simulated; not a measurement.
{"formula": "IrSb2", "space_group": "P2_1/c", "property": "electric field gradients and quadrupole couplings", "method": {"name": "r²SCAN", "program": "our DFT code", "known_error": "These runs use's own PAW data, which differ from the ground state's."}, "notes": ["The gradients are for atoms at rest. Vzz is the tensor's principal value of largest size. A coupling is the size of eQVzz/h, for the isotope's tabulated quadrupole moment Q (Stone, IAEA, INDC(NDS)-0833, 2021). A site's number counts its element's sites in the structure's order.", "Spin–orbit coupling is left out, which can move the gradients at and beside Ir and Sb. In our tests it moved some heavy elements' by next to nothing, and Bi's in Bi₂Se₃ by over half."], "caution": "The crystal's structure or ground state is in some doubt; see the notes after the results.", "structure": {"cell": {"a": 6.647, "b": 6.593, "c": 6.746, "beta": 114.76}, "sites": [["Ir", "4e", 0.2286, 0.0007, 0.21], ["Sb", "4e", 0.1554, 0.6372, 0.3225], ["Sb", "4e", 0.3505, 0.1337, 0.6223]], "relaxed_in": "r²SCAN", "starting_structure": "a calculated one from the Materials Project"}, "values": {"sites": {"Ir": {"Vzz_1e21_V_per_m2": 15.9, "asymmetry": 0.55, "Vzz_axis": "at 56° to its shortest bond (to Sb)", "isotope": "191Ir", "quadrupole_coupling_size_MHz": 313, "highest_NQR_line_MHz": 164}, "Sb1": {"Vzz_1e21_V_per_m2": -21.0, "asymmetry": 0.67, "isotope": "121Sb", "quadrupole_coupling_size_MHz": 275, "highest_NQR_line_MHz": 77.0}, "Sb2": {"Vzz_1e21_V_per_m2": -11.8, "asymmetry": 0.76, "isotope": "121Sb", "quadrupole_coupling_size_MHz": 155, "highest_NQR_line_MHz": 42.5}}}, "ground_state": {"method": "r²SCAN", "program": "our DFT code", "energy_above_hull_meV_per_atom": 0, "magnetic_order": "none"}, "notes_on_the_results": {"notes": ["By Löwdin's projections in our DFT code, Ir's d orbitals hold 8.16 electrons, and dxy + dx²−y² − (dxz + dyz)/2 − dz² is +0.04, with z along the axis of Vzz. These counts move charge from anions to cations, so they compare only between sites with like neighbours, and to about 0.03 electron. A positive imbalance makes Vzz more positive, but uneven p orbitals, which aren't counted, often outweigh it.", "The gradient at Ir is less sure than the known error says.", "The remaining notes are on the crystal's structure and ground state.", "An estimate puts this formula's other structure higher. It rests on a stored DFT result in ABINIT's r²SCAN, shifted by a fit to the scale of our DFT code's r²SCAN. Only the shift depends on a structure that a learned potential relaxed.", "Without spin–orbit coupling, a narrow gap in r²SCAN of a compound of Sb, Te, Hg or Tl can be too wide as well as too narrow."]}, "run_times": {"this_property": ["Our DFT code, r²SCAN single point with electric field gradients (12 atoms, 150 k-points): 53 s on 4 vCPUs (Intel Xeon).", "Our DFT code, r²SCAN single point (12 atoms, 150 k-points): 37 s on 4 vCPUs (Intel Xeon).", "Together these used 6.0 vCPU-minutes."]}}